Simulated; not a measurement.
{"formula": "Tl2UI4Br2", "space_group": "C2/m", "property": "effective masses", "method": {"name": "r²SCAN+U without spin–orbit coupling or phonons, as the bare bands' conductivity masses, averaged over each edge's carriers at 300 K", "program": "The DFT code and BoltzTraP2 26.3.1"}, "notes": ["A carrier's mass is the harmonic mean over directions.", "The distance to the next band is the least at one k-point, among the states within 0.1 eV of the edge.", "A density-of-states mass is that of one band with both spins which would hold as many carriers.", "The moments are held in their order, which a real crystal may have lost at 300 K. Another order, even of nearly the same energy, can halve or double a heavy mass.", "These masses can depend strongly on the U, and with the same U two codes differed by a quarter in one of our tests. Real carriers in such a crystal may hop as small polarons, which are left out.", "In reality an actinide's 5f bands are much changed by spin–orbit coupling and by correlation, which are left out, so the figures for any edge that is made of them are only a rough guide.", "Coordinates of k are in the reciprocal axes of the conventional cell.", "The remaining notes are on the crystal's structure and ground state.", "The ground state's moments on uranium are the spins alone, without the orbital moments that spin–orbit coupling brings. The real moments on uranium, and their order, may be quite different, or they may vanish.", "In our tests on UO₂, CeO₂ and CeF₃, the gap in r²SCAN+U was about 1 to 3 eV too narrow (against the measured gaps in Chen and Kaltsoyannis, J. Phys. Chem. C 126, 11426, 2022; Lukens et al., Chemical Science, 2023; and Itoh et al., Journal of Luminescence, 2009).", "With spin–orbit coupling a gap in r²SCAN+U is usually too narrow, so it needn't be nearer the real one than the gap without.", "r²SCAN+U can choose the wrong magnetic order, or give one to a crystal that really has none."], "caution": "Some of these results are doubtful; see the notes after them.", "structure": {"cell": {"a": 13.484, "b": 8.315, "c": 8.302, "beta": 125.2}, "sites": [["Tl", "4i", 0.2346, 0, 0.7128], ["U", "2a", 0, 0, 0], ["I", "8j", 0.0527, 0.2535, 0.3044], ["Br", "4i", 0.2406, 0, 0.1403]], "relaxed_in": "r²SCAN+U (U = 1 eV on uranium)", "starting_structure": "a calculated one from the Alexandria database"}, "values": {"electron_mass_mₑ": 7.4, "electron_masses_by_direction_mₑ": {"at 15° from a": 4.0, "along b": 10, "at 15° from the normal to the ab plane": 17}, "electron_density_of_states_mass_mₑ": 3.8, "effective_density_of_conduction_states_at_300_K_per_cm3": 1.8e+20, "conduction_bottom_at": "zone-boundary point k = (1, 0, −0.5)", "distance_to_the_next_conduction_band_of_its_spin_eV": 0.04, "distance_to_the_conduction_bottom_of_the_other_spin_eV": 1.05, "hole_mass_mₑ": 3.3, "hole_masses_by_direction_mₑ": {"along b": 1.9, "at 5° from c": 3.9, "at 5° from the normal to the bc plane": 9.3}, "hole_density_of_states_mass_mₑ": 2.9, "effective_density_of_valence_states_at_300_K_per_cm3": 1.3e+20, "valence_top_at": "near k = (0.26, 0, −0.35)", "distance_to_the_next_valence_band_of_its_spin_eV": 0.02, "distance_to_the_valence_top_of_the_other_spin_eV": 0.25}, "ground_state": {"method": "r²SCAN+U", "program": "dft", "energy_above_hull_meV_per_atom": 20, "magnetic_order": "ferromagnetic", "kind_of_order_is_decided_in_this_method": false}, "notes_on_the_results": {"notes": ["HSE06 puts the valence top at zone-boundary point k = (1, 0, −0.5), so the holes' masses may differ from these.", "The gap of these bands, 1.51 eV, is well under HSE06's, 2.52, so their edges may be other states than the real ones, or have other shapes.", "The remaining notes are on the crystal's structure and ground state.", "The magnetic order is undecided, since the lowest states are too close to rank with confidence. The spins lie 7.9 Å or more apart and hardly couple, so they would be paramagnetic at all but the lowest temperatures.", "The gap depends on the order: in r²SCAN+U and on the same k-points, another state, with opposed spins and no net moment, has a gap that is 0.12 eV wider."], "on_the_method": {"known_error": "We have no test on magnets or on bands as narrow as its electrons' and holes', whose masses depend strongly on the functional and the U, and whose real carriers often hop as small polarons."}}, "run_times": {"this_property": ["r²SCAN+U single point with band energies, 6 runs (9 atoms, 128 k-points, spin-polarised): from 39 s (bands at 44 k-points) to 2.6 min (bands at 276 k-points) on 16 vCPUs, summing to 10 min.", "BoltzTraP2, band interpolation and Boltzmann transport (9 atoms, 9 bands, 546 irreducible k-points): 6 s on 4 vCPUs (AMD EPYC).", "Together these used 2.8 vCPU-hours."]}}